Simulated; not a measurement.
{"subject": "SiGe with O on 3.12% of the Ge sites (7.3×10²⁰ cm⁻³)", "series": ["Dopants on 3.12% of the Ge sites of SiGe (7.3×10²⁰ cm⁻³)", "O on Ge in SiGe"], "host": {"name": "SiGe", "space_group": "F-43m", "conventional_vectors_ang": {"a": [5.547, 0.0, 0.0], "b": [0.0, 5.547, 0.0], "c": [0.0, 0.0, 5.547]}, "about": "Its lattice was relaxed beforehand in our DFT code, with r²SCAN. It's an ordered model of an alloy whose real crystals are usually disordered.", "conduction_edge_at": "0.83 of the way from Γ to X", "valence_edge_at": "Γ"}, "cell": {"about": "One neutral dopant in a periodic cell with the undoped lattice, so the dopants form an ordered array, all of them substitutional, with no pairs, clusters or compensating defects. It doesn't show whether so much can be dissolved, or how much of it would be active in a real sample. In particular, one neutral dopant can't form a negative DX centre by taking another's electron.", "formula": "Ge31Si32O", "nearest_dopants_apart_ang": 11.1, "vectors_ang": [[11.094, 0.0, 0.0], [0.0, 11.094, 0.0], [0.0, 0.0, 11.094]]}, "structure": {"method": "r²SCAN in VASP 6.6.1 (our patched build), on a k-mesh of 3×3×3, through Γ, with our own optimiser. PBEsol first relaxed 6 starts with no symmetry in a cell of 64 atoms: the dopant on its site, with its neighbours moved out or in, with a bond broken in either of two ways, and shaken. r²SCAN then relaxed the lowest few there, each with the symmetry that it nearly had, and the best once more with no symmetry and a bond stretched. A form with less symmetry is taken only if it's lower by about 0.03 eV. In r²SCAN, a dopant whose valence differs from the replaced atom's began with a moment, and unless one is given lost it, or was lower without it. A hybrid's own relaxation, which wasn't run, might trap a carrier that this leaves free.", "known_error": "The search can miss a lower form for a dopant with two or more spare electrons. ", "site": "Ge site, beside 4 Si", "point_group": "mm2", "keeps_the_site's_symmetry": false, "dopant's_move_ang": 1.15, "bonds_ang": ["Si 1.685", "Si 1.685", "Si 3.105", "Si 3.105"], "the_replaced_atom's_bonds_ang": ["Si 2.402", "Si 2.402", "Si 2.402", "Si 2.402"], "atoms_near_the_dopant_ang": ["O 0.000 0.000 0.000", "Si -1.159 0.391 -1.159", "Si 1.159 0.391 1.159", "Si -1.179 -2.620 1.179", "Si 1.179 -2.620 -1.179", "Ge -0.032 1.671 2.788", "Ge 0.032 1.671 -2.788", "Ge 2.788 1.671 -0.032", "Ge -2.788 1.671 0.032", "Si -1.420 3.068 1.420", "Si 1.420 3.068 -1.420", "Ge 2.607 -1.110 2.607", "Ge -2.607 -1.110 -2.607", "Ge 2.638 -1.198 -2.638", "Ge -2.638 -1.198 2.638"], "other_forms": [{"energy_over_it_eV": 0.63, "site": "Ge site, beside 4 Si", "point_group": "3m", "keeps_the_site's_symmetry": false, "dopant's_move_ang": 0.81, "bonds_ang": ["Si 1.920", "Si 1.920", "Si 1.920", "Si 3.109"]}, {"energy_over_it_eV": 1.18, "site": "Ge site, beside 4 Si", "point_group": "-43m", "keeps_the_site's_symmetry": true, "dopant's_move_ang": 0.0, "bonds_ang": ["Si 2.158", "Si 2.158", "Si 2.158", "Si 2.158"]}]}, "lattice_strain": {"method": "r²SCAN in VASP 6.6.1 (our patched build): the doped cell's stress, less the undoped cell's and corrected for the plane waves' cutoff and the forces left on its atoms, over the host's stiffness. This is the strain that would free the cell, to first order, averaged over the dopant's orientations. It includes the free carriers' own effect. The bands below are at the undoped lattice, and the gap's further change is the undoped host's under this strain, in r²SCAN.", "known_error": "Against measured lattices, for 17 dopants in Si, Ge, diamond, GaAs, GaSb and two oxides, the median error in the strain over the dopants' density was 0.25 Å³, or 9%, with every sign right, which passed our check. In those oxides, Nb's in SrTiO₃ was 1% too large, and Sn's in In₂O₃ 37% too small. It has no layered host.", "mean_linear_strain_percent": -0.333, "linear_strain_over_the_dopants'_density_ang3": -4.55, "gap's_further_change_eV": -0.015}, "bands": {"method": "Each method is a self-consistent run in VASP 6.6.1 (our patched build) on the structure above, with a Gaussian smearing of 0.08 eV and no spin–orbit coupling. Our own script unfolds its orbitals by projecting them on the host's Bloch states. A doped cell's band edge is where most of the weight of the host's edge state has gone, so the dopant's own states may lie in the gap beyond it. Where the dopant splits degenerate states, an edge or valley is the mean of those that fold onto one k-point of the cell. Changes are from the same cell with no dopant, and an edge's own shift is against the mean potential at the cores of the host's atoms beyond the dopant's neighbours. A share on an atom is that of the weight within all the atoms' spheres. Carriers count as free where over half of their orbital (or 35%, if that gives a whole number of them) lies on the host's few states nearest the edge, or nearly all on its nearest dozen, and the edge itself holds some. Two filled orbitals that share one such state evenly count as one. The plane waves reach 430 eV, with the PAW files Ge_GW, O_GW and Si_GW. The array folds host states near the conduction edge onto each other, and the dopant's self-consistent potential mixes them. The scattering potential is the root-mean-square matrix element between those that first become nearly level, about 0.04 eV from the edge and 0.57 Å⁻¹ apart, times the cell's volume. Where a second band is nearly level at the same wavevector, the mean includes the element with it too, which may be zero by symmetry. In the Born approximation the rate of scattering between them goes as its square. It isn't a mobility, and says nothing of scattering between other states. It's left out where the dopant mixes them strongly with further levels. Levels are from the doped cell's valence edge, and their ranges are over the k-points that were run. The dopant's own are the states with over a quarter of their weight on it, within the energies that were looked at. For these levels, an edge that isn't well defined is taken as the undoped cell's, aligned by the potential at the cores, or, in a cell with no free carriers or partly filled band, as its lowest empty level, if that is higher.", "known_error": "Which of a dopant's carriers are bound, and its own levels, weren't checked against measurements, and one dopant in a cell can't be a mixture of charge states. Mo on 6.25% of In₂O₃'s In sites has no free electrons here in HSE06, though measured Mo-doped films have 2 to 5×10²⁰ cm⁻³. In our tests on F in ZnO and Al in Si, a cutoff of 620 eV with finer grids moved the meta-GGAs' change of gap, Fermi level and mass by at most 1%. For Al in 54 atoms of Si, a finer k-mesh moved HSE06's by 3%, 1% and under 1%. The array's shape matters. For 147 dopants in two shapes of cell, scaled to one concentration, r²SCAN's change of gap differed by a median of 0.012 eV (28% of it), and for one in ten by over 0.04 eV, or more than its own size. ", "HSE06, a screened hybrid": {"k_mesh": "2×2×2, shifted off Γ", "spin": "It was run without spin.", "outcome": "It gives no free carriers.", "undoped_gap_eV": 1.091, "gap_change_eV": 0.088, "conduction_edge": {"shift_eV": -0.013, "weight_kept_percent": 82, "on_the_dopant_percent": 2.2, "split_between": [{"shift_eV": -0.013, "weight_percent": 82}, {"shift_eV": 0.127, "weight_percent": 10}]}, "valence_edge": {"shift_eV": -0.102, "weight_kept_percent": 80, "on_the_dopant_percent": 0.9, "split_between": [{"shift_eV": -0.187, "weight_percent": 50}, {"shift_eV": 0.038, "weight_percent": 30}, {"shift_eV": 0.94, "weight_percent": 11}]}, "gap_between_the_cell's_filled_and_empty_bands_at_the_k_points_run_eV": 0.405, "next_valleys": [{"band": "conduction", "at": "L", "from_the_edge_when_undoped_eV": 0.427, "change_eV": 0.08}], "conduction_band_at_the_level_that_one_electron_for_each_dopant_would_reach": {"slope_over_the_undoped_band's": 0.95, "at_each_pair_of_k_points": [1.0, 0.99, 0.88], "with_only_the_seven_nearest_put_down_to_the_array": 0.94, "with_the_array's_own_slowing": 0.89, "weight_kept_percent": 76, "on_the_dopant_percent": 1.7, "mostly_in_its_shell": "p", "on_the_replaced_atom_when_undoped_percent": 1.7}, "scattering_potential_for_electrons_eV_ang3": 12.0, "impurity_bands_in_the_gap": [{"range_at_its_few_k_points_eV": [0.54, 1.04], "on_the_dopant_percent": 2, "on_its_neighbours_percent": 42, "can_hold_electrons": 2}], "energies_looked_at_eV": [-1.1, 3.1], "notes": ["The cell's own gap is narrower than that between these edges, since other states lie between them.", "Its k-mesh is too coarse to give a wide band's mean level or filling, and may part one such band into several entries."]}, "r²SCAN, a meta-GGA": {"k_mesh": "6×6×6, shifted off Γ", "spin": "It was run without spin.", "outcome": "It gives no free carriers.", "undoped_gap_eV": 0.774, "conduction_edge": {"shift_eV": -0.018, "weight_kept_percent": 79, "on_the_dopant_percent": 2.6, "split_between": [{"shift_eV": -0.018, "weight_percent": 79}, {"shift_eV": 0.113, "weight_percent": 12}]}, "valence_edge": {"note": "It isn't well defined, since the dopant spreads its weight over levels that lie well apart.", "split_between": [{"shift_eV": -0.242, "weight_percent": 18}, {"shift_eV": -0.171, "weight_percent": 28}, {"shift_eV": 0.017, "weight_percent": 30}, {"shift_eV": 0.657, "weight_percent": 14}]}, "gap_between_the_cell's_filled_and_empty_bands_at_the_k_points_run_eV": 0.131, "next_valleys": [{"band": "conduction", "at": "L", "from_the_edge_when_undoped_eV": 0.421, "change_eV": 0.085}], "conduction_band_at_the_level_that_one_electron_for_each_dopant_would_reach": {"slope_over_the_undoped_band's": 0.93, "at_each_pair_of_k_points": [0.98, 0.99, 0.86], "with_only_the_seven_nearest_put_down_to_the_array": 0.92, "with_the_array's_own_slowing": 0.88, "weight_kept_percent": 69, "on_the_dopant_percent": 1.9, "mostly_in_its_shell": "p", "on_the_replaced_atom_when_undoped_percent": 1.6}, "scattering_potential_for_electrons_eV_ang3": 16.0, "impurity_bands_in_the_gap": [{"mean_eV": 0.38, "range_eV": [0.15, 0.66], "filled_percent": 0, "on_the_dopant_percent": 2, "on_its_neighbours_percent": 40, "can_hold_electrons": 2}], "energies_looked_at_eV": [-1.0, 2.0]}, "TASK, a meta-GGA made for band gaps": {"k_mesh": "6×6×6, shifted off Γ", "spin": "It was run without spin.", "outcome": "It gives no free carriers.", "undoped_gap_eV": 1.106, "conduction_edge": {"shift_eV": -0.03, "weight_kept_percent": 77, "on_the_dopant_percent": 2.5, "split_between": [{"shift_eV": -0.03, "weight_percent": 77}, {"shift_eV": 0.096, "weight_percent": 14}]}, "valence_edge": {"note": "It isn't well defined, since the dopant spreads its weight over levels that lie well apart.", "split_between": [{"shift_eV": -0.258, "weight_percent": 19}, {"shift_eV": -0.186, "weight_percent": 29}, {"shift_eV": 0.033, "weight_percent": 30}, {"shift_eV": 0.793, "weight_percent": 13}]}, "gap_between_the_cell's_filled_and_empty_bands_at_the_k_points_run_eV": 0.249, "next_valleys": [{"band": "conduction", "at": "L", "from_the_edge_when_undoped_eV": 0.541, "change_eV": 0.083}], "conduction_band_at_the_level_that_one_electron_for_each_dopant_would_reach": {"slope_over_the_undoped_band's": 0.93, "at_each_pair_of_k_points": [0.94, 1.0, 0.85], "with_only_the_seven_nearest_put_down_to_the_array": 0.92, "with_the_array's_own_slowing": 0.88, "weight_kept_percent": 67, "on_the_dopant_percent": 1.9, "mostly_in_its_shell": "p", "on_the_replaced_atom_when_undoped_percent": 1.6}, "scattering_potential_for_electrons_eV_ang3": 22.0, "impurity_bands_in_the_gap": [{"mean_eV": 0.51, "range_eV": [0.28, 0.79], "filled_percent": 0, "on_the_dopant_percent": 2, "on_its_neighbours_percent": 43, "can_hold_electrons": 2}], "energies_looked_at_eV": [-1.1, 2.4]}, "LAK, a meta-GGA made for gaps and bonding": {"k_mesh": "6×6×6, shifted off Γ", "spin": "It was run without spin.", "outcome": "It gives no free carriers.", "undoped_gap_eV": 1.112, "gap_change_eV": 0.055, "conduction_edge": {"shift_eV": -0.041, "weight_kept_percent": 69, "on_the_dopant_percent": 2.9, "split_between": [{"shift_eV": -0.041, "weight_percent": 69}, {"shift_eV": 0.092, "weight_percent": 20}]}, "valence_edge": {"shift_eV": -0.096, "weight_kept_percent": 79, "on_the_dopant_percent": 1.0, "split_between": [{"shift_eV": -0.18, "weight_percent": 49}, {"shift_eV": 0.037, "weight_percent": 30}, {"shift_eV": 0.783, "weight_percent": 12}]}, "gap_between_the_cell's_filled_and_empty_bands_at_the_k_points_run_eV": 0.296, "next_valleys": [{"band": "conduction", "at": "L", "from_the_edge_when_undoped_eV": 0.451, "change_eV": 0.101}], "conduction_band_at_the_level_that_one_electron_for_each_dopant_would_reach": {"slope_over_the_undoped_band's": 0.93, "at_each_pair_of_k_points": [0.97, 0.91, 1.01, 0.84], "with_only_the_seven_nearest_put_down_to_the_array": 0.92, "with_the_array's_own_slowing": 0.87, "weight_kept_percent": 68, "on_the_dopant_percent": 1.9, "mostly_in_its_shell": "p", "on_the_replaced_atom_when_undoped_percent": 1.7}, "scattering_potential_for_electrons_eV_ang3": 13.0, "impurity_bands_in_the_gap": [{"mean_eV": 0.63, "range_eV": [0.43, 0.88], "filled_percent": 0, "on_the_dopant_percent": 2, "on_its_neighbours_percent": 44, "can_hold_electrons": 2}], "energies_looked_at_eV": [-1.1, 2.4], "notes": ["The cell's own gap is narrower than that between these edges, since other states lie between them."]}, "agreement": "The methods agree on the number of free carriers. At the undoped lattice the gap widens in HSE06 and LAK."}, "run_times": ["PBEsol relaxation of a doped cell in VASP, 6 runs (64 atoms): 224 to 730 s each on 8 vCPUs (AMD EPYC, Intel Xeon).", "r²SCAN relaxation of a doped cell in VASP, 3 runs (64 atoms): 399 to 1,047 s each on 32 vCPUs (AMD EPYC, Intel Xeon).", "r²SCAN relaxation of a doped cell in VASP, 2 runs (64 atoms): 600 to 708 s each on 16 vCPUs (AMD EPYC, Intel Xeon).", "r²SCAN bands of the doped cell in VASP (64 atoms): 1,360 s on 32 vCPUs (AMD EPYC).", "r²SCAN stress of the doped cell in VASP (64 atoms): 2,498 s on 32 vCPUs (AMD EPYC).", "r²SCAN stress of the undoped cell in VASP (64 atoms): 699 s on 16 vCPUs (AMD EPYC).", "r²SCAN bands of the undoped cell in VASP (64 atoms): 700 s on 32 vCPUs (AMD EPYC).", "TASK bands of the doped cell in VASP (64 atoms): 1,416 s on 32 vCPUs (Intel Xeon).", "TASK bands of the undoped cell in VASP (64 atoms): 492 s on 32 vCPUs (AMD EPYC).", "LAK bands of the doped cell in VASP (64 atoms): 1,246 s on 32 vCPUs (Intel Xeon).", "LAK bands of the undoped cell in VASP (64 atoms): 863 s on 32 vCPUs (AMD EPYC).", "HSE06 bands of the doped cell in VASP (64 atoms): 2,174 s on 32 vCPUs (AMD EPYC).", "HSE06 bands of the undoped cell in VASP (64 atoms): 1,522 s on 32 vCPUs (AMD EPYC)."]}